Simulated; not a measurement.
{"formula": "CuVO3", "space_group": "Cm", "property": "orbital make-up of the electronic states", "method": {"name": "r²SCAN, with Löwdin's projections of the states", "program": "our DFT code", "known_error": "In our tests on 61 crystals, our DFT code and VASP agreed within 0.05 eV on a centre and 1 point on a share nine times in ten, but another choice of orbitals often changes a share by 10 to 60% of itself, and typically moves a centre by 0.1 eV, or by 0.3 for an early metal's d and 0.7 for a metal's p."}, "notes": ["Our DFT code projects the states on free atoms' orbitals, made orthogonal by Löwdin's method, and our own script averages over energy, so counts and shares are approximate.", "A shell's centre is the mean energy of the middle 80% of its filled states, over all its element's atoms, and its marks are the means around their 10% and 90% points. Its count includes its share of the bonds, so a formally empty shell has one too.", "What a shell has below the lowest energy that is counted, as in the 2s bands of N, O and F, is left out, so its count can be short.", "Energies are from the valence-band top, and states are counted down to −12 eV. A shell may have gaps between its marks, so its centre is a mean and needn't be a level. Weight in a distant band can pull a mark far out, and the centre too.", "The shares of the highest filled and the lowest empty state are means over any states that are degenerate with them. Those within 0.3 eV can differ, since a flatter band nearby can outweigh that state.", "The rest of the states lies in shells that aren't named, such as most elements' outer s, or in no orbital, as between the atoms. Most metals' empty p shells aren't projected on, so their neighbours' counts and shares take in part of that weight.", "The remaining notes are on the crystal's structure and ground state.", "r²SCAN binds monovalent Cu in oxides too weakly against divalent Cu and the metal, by about 0.1 eV for each Cu atom in our test against measurement. So it makes Cu₂O unstable against CuO and Cu, though the real one is stable.", "r²SCAN puts Cu's and Ag's filled d levels too high, so such a compound's gap is typically 0.8 to 1.5 eV too narrow, and can close."], "caution": "The crystal's structure or ground state is in some doubt; see the notes after the results.", "values": {"filled_shells": {"Cu 3d": {"electrons_per_atom": 9.6, "centre_eV": -1.03, "lower_mark_eV": -3.8, "upper_mark_eV": -0.3}, "V 3d": {"electrons_per_atom": 3.0, "centre_eV": -4.8, "lower_mark_eV": -6.5, "upper_mark_eV": -0.7}, "O 2p": {"electrons_per_atom": 4.9, "centre_eV": -4.85, "lower_mark_eV": -6.3, "upper_mark_eV": -2.5}}, "shares_within_0.3_eV_of_the_valence_band_top_percent": {"Cu 3d": 73, "O 2p": 19, "V 3d": 5, "the rest": 3}, "shares_within_0.3_eV_of_the_conduction_band_bottom_percent": {"V 3d": 74, "O 2p": 16, "Cu 3d": 5, "the rest": 5}, "shares_of_the_highest_filled_state_percent": {"Cu 3d": 74, "O 2p": 21, "the rest": 4}, "shares_of_the_lowest_empty_state_percent": {"V 3d": 76, "O 2p": 14, "Cu 3d": 5, "the rest": 6}}, "structure": {"cell": {"a": 10.752, "b": 3.154, "c": 4.586, "beta": 110.37}, "sites": [["Cu", "2a", 0, 0, 0], ["V", "2a", 0.3313, 0, 0.3784], ["O", "2a", 0.1842, 0, 0.1037], ["O", "2a", 0.4471, 0, 0.2086], ["O", "2a", 0.853, 0, 0.5942]], "relaxed_in": "r²SCAN", "starting_structure": "a calculated one from the Materials Project"}, "ground_state": {"method": "r²SCAN", "program": "our DFT code", "energy_above_hull_meV_per_atom": 49, "magnetic_order": "none"}, "notes_on_the_results": {"notes": ["The remaining notes are on the crystal's structure and ground state.", "The crystal lies 49 meV per atom above another structure of this formula, one from the Materials Project in space group R-3."]}, "run_times": {"this_property": ["Our DFT code, r²SCAN single point with density of states (5 atoms, 384 k-points, 4,212-point k-mesh for the density of states): 23 s on 16 vCPUs (AMD EPYC)."]}}